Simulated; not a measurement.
{"formula": "CsBa2Ta3O10", "space_group": "P4/mmm", "property": "effective masses", "method": {"name": "r²SCAN without spin–orbit coupling or phonons, as the bare bands' conductivity masses, averaged over each edge's carriers at 300 K", "program": "The DFT code and BoltzTraP2 26.3.1", "known_error": "In our tests against HSE06 with spin–orbit coupling, r²SCAN's mean masses were 8% off for the electrons of 12 semiconductors and 13% off for the holes of nine, which were mostly too light."}, "notes": ["A carrier's mass is the harmonic mean over directions.", "The distance to the next band is the least at one k-point, among the states within 0.1 eV of the edge.", "Values are capped at 50 mₑ. A heavier mass is only rough, and the interpolation's noise can make it far too light.", "The remaining notes are on the crystal's structure and ground state.", "The gap in r²SCAN is typically 20 to 30% too narrow, by our tests."], "values": {"electron_mass_mₑ": 0.45, "electron_masses_by_direction_mₑ": {"in the ab plane": 0.3, "along c": "over 50"}, "electron_density_of_states_mass_mₑ": 0.86, "effective_density_of_conduction_states_at_300_K_per_cm3": 2e+19, "conduction_bottom_at": "Z", "distance_to_the_next_conduction_band_eV": 0.7, "hole_mass_mₑ": 2.0, "hole_masses_by_direction_mₑ": {"in the ab plane": 1.3, "along c": "over 50"}, "hole_density_of_states_mass_mₑ": 3.6, "effective_density_of_valence_states_at_300_K_per_cm3": 1.7e+20, "valence_top_at": "A", "distance_to_the_next_valence_band_eV": 0.0}, "structure": {"cell": {"a": 3.963, "c": 15.901}, "sites": [["Cs", "1a", 0, 0, 0], ["Ba", "2g", 0, 0, 0.3566], ["Ta", "1d", 0.5, 0.5, 0.5], ["Ta", "2h", 0.5, 0.5, 0.2109], ["O", "2e", 0, 0.5, 0.5], ["O", "2h", 0.5, 0.5, 0.1001], ["O", "2h", 0.5, 0.5, 0.376], ["O", "4i", 0, 0.5, 0.2357]], "relaxed_in": "r²SCAN", "starting_structure": "a calculated one, made by putting other elements into a structure from the Materials Project or the Crystallography Open Database and relaxing it with the learned potential PET-OMat"}, "ground_state": {"method": "r²SCAN", "program": "dft", "energy_above_hull_meV_per_atom": 0, "magnetic_order": "none"}, "notes_on_the_results": {"notes": ["Electrons, whose edge lies at Z: 0.30 mₑ in the ab plane and over 100000 along c, with a harmonic mean of 0.45. Their density-of-states mass, with all bands and valleys, is 0.86 mₑ. At the edge's own wavevector, the next band lies 0.72 eV higher. Among the states within 0.1 eV of the edge, that vertical distance falls to about 0.70 eV.", "Holes, whose edge lies at A: 1.32 mₑ in the ab plane and over 3600 along c, with a harmonic mean of 1.98. Their density-of-states mass, with all bands and valleys, is 3.63 mₑ. Two bands meet at the edge, to within 5 meV."]}, "run_times": {"this_property": ["r²SCAN single point with band energies, 2 runs (16 atoms, 32 k-points): 7 s (bands at 1 k-point) and 13 s (bands at 40 k-points) on 4 vCPUs (AMD EPYC).", "r²SCAN single point with band energies, 5 runs (16 atoms, 32 k-points): from 10 s (bands at 132 k-points) to 13 s (bands at 320 k-points) on 16 vCPUs (AMD EPYC), summing to 58 s.", "BoltzTraP2, band interpolation and Boltzmann transport (16 atoms, 5 bands, 360 irreducible k-points): 15 s on 4 vCPUs (AMD EPYC).", "Together these used 18 vCPU-minutes."]}}